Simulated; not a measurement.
{"formula": "C8H6ClN3O", "space_group": "P-1", "property": "band gap", "method": {"name": "HSE06, without phonons or spin–orbit coupling, but for the values that name the coupling", "program": "dft", "known_error": "In our tests on crystals of molecules or rare-gas atoms, HSE06's gap was 2 to 4.6 eV narrower than our G₀W₀'s and 3.8 narrower than one measured band gap, though 0.3 above one edge of absorption."}, "notes": ["HSE06's band edges were sought on its k-mesh, at points where the ground state's bands lie at or near their edges, and where its own levels pointed to a narrower gap. So a place that symmetry doesn't fix is usually taken from those bands, and is only rough.", "Coordinates of k are in the reciprocal axes of the conventional cell."], "values": {"band_gap_eV": 4.29, "gap_type": "indirect", "valence_top_at": "Γ", "conduction_bottom_at": "near k = (0.02, 0.48, 0.15)", "least_direct_gap_eV": 4.37, "least_direct_gap_at": "near k = (−0.02, 0.39, 0.08)", "band_gap_with_spin_orbit_eV": 4.28}, "structure": {"cell": {"a": 6.492, "b": 6.887, "c": 9.235, "alpha": 81.89, "beta": 86.67, "gamma": 71.15}, "sites": [["C", "2i", 0.0282, 0.2529, 0.4729], ["C", "2i", 0.044, 0.127, 0.7303], ["C", "2i", 0.0485, 0.3763, 0.2048], ["C", "2i", 0.1494, 0.1622, 0.599], ["C", "2i", 0.1814, 0.8198, 0.2663], ["C", "2i", 0.1978, 0.6952, 0.522], ["C", "2i", 0.3027, 0.7324, 0.3912], ["C", "2i", 0.4048, 0.3111, 0.2048], ["H", "2i", 0.1364, 0.0576, 0.8289], ["H", "2i", 0.2124, 0.4493, 0.0105], ["H", "2i", 0.2913, 0.6284, 0.6197], ["H", "2i", 0.3251, 0.1144, 0.5935], ["H", "2i", 0.4779, 0.6934, 0.3876], ["H", "2i", 0.433, 0.6946, 0.8331], ["O", "2i", 0.1435, 0.5705, 0.8335], ["N", "2i", 0.1365, 0.2914, 0.3409], ["N", "2i", 0.2254, 0.3877, 0.1197], ["N", "2i", 0.3589, 0.2505, 0.3388], ["Cl", "2i", 0.3169, 0.866, 0.1029]], "relaxed_in": "r²SCAN+rVV10", "starting_structure": "a measured one from the Crystallography Open Database"}, "ground_state": {"method": "r²SCAN+rVV10", "program": "dft", "energy_above_hull_meV_per_atom": 282, "band_gap_eV": 3.47, "magnetic_order": "none"}, "notes_on_the_results": {"notes": ["The gap with spin–orbit coupling is HSE06's, less the 0.01 eV that the coupling takes from the gap in r²SCAN on this structure.", "The remaining notes are on the crystal's structure and ground state.", "Its volume ends 6% smaller than in the measured structure from which it began. The calculation leaves out thermal and zero-point expansion."]}, "run_times": {"this_property": ["HSE06 single point with band energies (38 atoms, 18 k-points, bands at 8 k-points): 32 s on 16 vCPUs (AMD EPYC).", "r²SCAN single point, 2 runs (38 atoms): 4 s (32 k-points) and 12 s (100 k-points) on 16 vCPUs (AMD EPYC).", "r²SCAN single point with band energies, 3 runs (38 atoms, 32 k-points): from 9 s (bands at 45 k-points) to 18 s (bands at 103 k-points) on 16 vCPUs (AMD EPYC), summing to 36 s.", "r²SCAN+SOC single point with band energies (38 atoms, 32 k-points, with a search for the band edges over many further k-points): 24 s on 16 vCPUs (AMD EPYC).", "Together these used 29 vCPU-minutes.", "Of these, the runs added for a study of the band edges with spin–orbit coupling (methods run: r²SCAN, r²SCAN+SOC) used 20 vCPU-minutes.", "A calculation may also rest on runs that weren't added for it."]}}